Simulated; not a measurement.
{"formula": "Ge", "space_group": "Fd-3m", "property": "vacancy", "of": {"defect": "Ge vacancy", "site": ["Ge", "96g", 0.0674, 0.0674, 0.3704], "charge": 0}, "method": {"name": "r²SCAN supercell, relaxed in a fixed cell", "program": "our DFT code", "known_error": "In 25 pure metals the vacancy's energy was 0.3 eV from the measured one on average and up to 1.1 eV off, and five vacancies other than O's in compounds with a gap were 0.2 to 1.1 eV too low; no alloy or metallic compound was checked, and of magnetic compounds only two oxides, whose O vacancies were 0.3 and 0.9 eV too high."}, "notes": ["It is in a supercell of 68 atoms that repeats every 10.8 Å.", "Only the neutral defect was calculated, though in a crystal with a gap a charged one may cost less.", "An element's sites are numbered in the order in which the structure lists them."], "caution": "Some of these results are doubtful; see the notes after them.", "structure": {"origin_choice": 2, "cell": {"a": 15.249}, "sites": [["Ge", "8a", 0.125, 0.125, 0.125], ["Ge", "32e", 0.2169, 0.2169, 0.2169], ["Ge", "96g", 0.0674, 0.0674, 0.3704]], "relaxed_in": "r²SCAN", "starting_structure": "a calculated one from the Materials Project"}, "values": {"formation_energy_with_its_atom_put_in_its_element_eV": 3.64, "the_same_with_no_atom_moved_eV": 3.76, "formation_energy_with_its_atom_put_in_this_form_of_it_eV": 3.69, "element_as": "Ge (space group Fd-3m)", "change_of_net_moment_muB": null, "is_lower_by_another_search": true}, "measured": ["Measured on Ge (diamond cubic, Fd-3m): vacancy formation energy 2 eV (approximate, charged vacancies, quenching)."], "ground_state": {"method": "r²SCAN", "program": "our DFT code", "energy_above_hull_meV_per_atom": 45, "magnetic_order": "none"}, "notes_on_the_results": {"notes": ["Of the sites that DFT relaxed, the cheapest is Ge3.", "Relaxing moves the nearest atoms: 4 Ge by between 0.24 Å inwards and 0.34 Å outwards.", "It has a moment of 0.40 μB. This cell's electrons don't divide between the spins in whole numbers, as a lone defect's would, so its moment is unsure. The crystal's gap in r²SCAN is 1.06 eV, and the vacancy leaves 2.0 electrons in it, about 0.6 eV above the valence band (from 0.4 to 1.0 eV in this cell), and 1.0 empty states in it, about 0.7 eV above the valence band (from 0.4 to 1.0 eV in this cell).", "The final run's finer k-points raised the vacancy's energy by 0.18 eV, which is included. A learned potential (PET-OMat) gave DFT its first guesses, and found no other low minimum by pushing the atoms around this vacancy. From the undistorted crystal, DFT reached the same energy. Also relaxed: Ge2, 0.11 eV higher (its largest move is Ge's 0.20 Å and its highest filled level lies about 0.7 eV above the valence band); Ge1, 0.11 eV higher (its largest move is Ge's 0.22 Å and its highest filled level lies about 0.8 eV above the valence band).", "Our separate study of its charges, by VASP in the same functional, gave the neutral vacancy 3.30 eV against its element. So a lower form may have been missed here, though that study's supercell and single k-point may account for a few tenths of an eV.", "The remaining notes are on the crystal's structure and ground state.", "Another structure of this formula, a measured one (COD 9011999) in space group Fd-3m too but with its atoms arranged differently, lies 44 meV per atom below the crystal.", "At its size, the gap in r²SCAN is typically 20 to 40% too narrow, by our tests, and can be under half the real one."]}, "run_times": {"this_property": ["The learned potential PET-OMat, relaxations of a supercell with a vacancy (67 atoms, 3 defect positions): 26 s on 16 vCPUs (Intel Xeon).", "Our DFT code, r²SCAN relaxation in a fixed cell, 7 runs (4 k-points): from 20 s (68 atoms, 4 steps) to 94 s (67 atoms, spin-polarised, 5 steps) on 16 vCPUs (AMD EPYC), summing to 4.9 min.", "Our DFT code, r²SCAN single point, 12 runs (67 atoms): from 27 s (16 k-points) to 2.2 min (16 k-points, spin-polarised) on 16 vCPUs (AMD EPYC), summing to 8.3 min.", "Our DFT code, r²SCAN single point, 4 runs: from 15 s (34 atoms, 2×2×2 k-mesh) to 44 s (67 atoms, 4 k-points) on 4 vCPUs (AMD EPYC), summing to 2.1 min.", "Together these used 3.8 vCPU-hours.", "Its runs, timed or not, include those on the perfect crystal, but not any shared ones behind its element's energy."]}}